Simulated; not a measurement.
{"formula": "Ni2Cu6Au", "space_group": "R-3m", "property": "Mössbauer parameters", "of": {"nucleus": "197Au"}, "method": {"name": "r²SCAN", "program": "dft", "known_error": "Those of linear gold(I) were 11 to 38% too small, and those of square-planar gold(III) up to 1.9 mm/s off, most of all where the measured one is near zero."}, "notes": ["Spin–orbit coupling is left out, which can move the gradients at and beside Au. In our tests it moved some heavy elements' by next to nothing, and Bi's in Bi₂Se₃ by over half.", "The line was fitted to shifts from −1.47 to +2.45 mm/s, so one outside that range may be further off."], "structure": {"cell": {"a": 7.105, "c": 7.438}, "sites": [["Ni", "6c", 0, 0, 0.1575], ["Cu", "18f", 0.3298, 0, 0], ["Au", "3b", 0, 0, 0.5]], "relaxed_in": "r²SCAN", "starting_structure": "a calculated one from the Alexandria database"}, "values": {"sites": {"Au": {"isomer_shift_mm_per_s": null, "quadrupole_splitting_mm_per_s": -0.81, "Vzz_1e21_V_per_m2": -7.66, "asymmetry": 0, "Vzz_axis": "along c (towards a neighbouring Ni)"}}}, "ground_state": {"method": "r²SCAN", "program": "dft", "energy_above_hull_meV_per_atom": 120, "magnetic_order": "none"}, "notes_on_the_results": {"notes": ["The parameters are for atoms at rest. Velocities are for the γ ray of 77.3 keV. The splitting has the sign of eQVzz, for the ground level's tabulated quadrupole moment Q of +547 mb (Stone, IAEA, INDC(NDS)-0833, 2021).", "At Au the isomer shift comes out as +2.68 mm/s.", "By Löwdin's projections in the DFT code, Au's d orbitals hold 9.72 electrons, and dxy + dx²−y² − (dxz + dyz)/2 − dz² is +0.02, with z along the axis of Vzz. These counts move charge from anions to cations, so they compare only between sites with like neighbours, and to about 0.03 electron. A positive imbalance makes Vzz more positive, but uneven p orbitals, which aren't counted, often outweigh it.", "The isomer shift is against a source in Pt, from the density at the nucleus by a straight line that is fitted to the measured shifts of 12 sites. It misses those by nearly a fifth of their range, so the shift isn't given as a value."]}, "run_times": {"this_property": ["r²SCAN single point with electric field gradients (9 atoms, 4,394 k-points): 2.5 min on 4 vCPUs (Intel Xeon).", "r²SCAN single point with electric field gradients on a coarser k-mesh as a check (9 atoms, 2,000 k-points): 64 s on 4 vCPUs (Intel Xeon).", "r²SCAN single point (9 atoms, 1,008 k-points): 63 s on 4 vCPUs (Intel Xeon).", "Together these used 19 vCPU-minutes."]}}